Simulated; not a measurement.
{"title": "Infrared bands before and after a step. Ge₂H₆(g) → GeH₃* + GeH₃*, at the two atoms of one dimer (bare Si and bare Ge) on otherwise H-covered Si(001)-2×1", "sort": "dissociative adsorption", "process": "epitaxy on Si from the vapour, or its doping, pretreatment or contamination", "equation": "Ge₂H₆(g) → GeH₃* + GeH₃*", "surface": "H-covered Si(001)-2×1: rows of dimers, eight to a cell. Each dangling bond bears H, except at the reacting site. The site is the two atoms of one dimer (Si and Ge), which are bare. What it costs to uncover a site isn't counted. In the equation, * marks a group on the surface.", "molecules": ["digermane"], "series": [{"series": "dissociative adsorption, as the site's atoms change (reaction: Ge₂H₆(g) → GeH₃* + GeH₃*; crystal: Si; face: (001)-2×1; cover of the other sites: H; site: the two atoms of one dimer)", "what_changes": "the site's atoms", "here": "at the two atoms of one dimer (bare Si and bare Ge)"}, {"series": "dissociative adsorption, as the reaction changes (crystal: Si; face: (001)-2×1; cover of the other sites: H; at the two atoms of one dimer (bare Si and bare Ge))", "what_changes": "the reaction", "here": "Ge₂H₆(g) → GeH₃* + GeH₃*"}, {"series": "dissociative adsorption, as the crystal changes (reaction: Ge₂H₆(g) → GeH₃* + GeH₃*; face: (001)-2×1; cover of the other sites: H; strain: that of growth on Si; at the two atoms of one dimer (bare Si and bare Ge))", "what_changes": "the crystal", "here": "Si"}, {"series": "dissociative adsorption, as the face changes (reaction: Ge₂H₆(g) → GeH₃* + GeH₃*; crystal: Si; cover of the other sites: H; site's atoms: Si and Ge)", "what_changes": "the face", "here": "(001)-2×1, at the two atoms of one dimer (bare Si and bare Ge)"}, {"series": "dissociative adsorption, as the site changes (reaction: Ge₂H₆(g) → GeH₃* + GeH₃*; crystal: Si; face: (001)-2×1; cover of the other sites: H; site's atoms: Si and Ge)", "what_changes": "the site", "here": "at the two atoms of one dimer (bare Si and bare Ge)"}], "method": {"structures": "The slab has 7 atomic layers, and was built at the bulk's r²SCAN+rVV10 lattice constants. Its lowest two layers are held, as is the underside's ending of H. The top's reconstruction and cover were chosen, and weren't tested against others. A learned potential (or in a few steps a rule) proposed the step's product, and r²SCAN+rVV10 in our DFT code relaxed it and the surface before the step. Lower forms may exist. The periodic cell is 15.37 by 15.37 Å at 90°, with about 10 Å of vacuum along z. For this record each method relaxed all but the 64 held atoms again, in that same cell, by our quasi-Newton optimiser on VASP's forces, to 0.015 eV/Å unless a doubt says otherwise.", "dft": "Plane-wave PAW DFT in VASP 6.6.1, with a cutoff of 520 eV, the single k-point (0.25, 0.25), Gaussian smearing of 0.02 eV, a dipole correction, and no spin unless a note says so. A value is r²SCAN+rVV10's unless it names another method.", "vibrations": "Each method's force constants are from central differences of its forces, at ±0.03 Å, or ±0.015 Å for an H on C, N, O, F or another H. Only the atoms whose positions are listed move: the added and the reacting groups, some other groups whose bond to H the step stretches, shortens or turns, and some of the atoms that hold them. The others are held in place, and atoms that a translation of the slab relates share their constants.", "bands": "A band gathers nearby modes with one assignment, and gives their summed intensity and their mean wavenumber, weighted by the intensities of r²SCAN+rVV10's modes. Another method's modes, and those with every moving H replaced by D, are matched by overlap, and left out where that is poor. Modes under 300 cm⁻¹ aren't given, nor the slab's own, nor most that are dark because like groups move out of phase. A band's coupling is the kinetic energy that the held neighbours would have as free masses, as a share of its own. It's stated from 4%, where the band is less sure, and the band is left out from 8%, or from 30% for a ligand's own motion. Some that are given still lie among the slab's own phonons, and would mix with them.", "assignments": "Our code makes the assignments, by each bond's share of the potential energy and the bends' kinetic energies. Shares are rough for bends, and for bonds in a ring or a bridge, so a name with a share under half is unsure too. “On” lists a group's bonded neighbours, and a dash says nothing of a bond's order. Symmetric and antisymmetric compare a bridge's bonds to like atoms, and otherwise the like bonds of the atom that is named first. A force constant is the Cartesian one between the bond's two atoms, along the bond, and not a valence one.", "intensities": "An intensity is the usual double-harmonic one, per mole of cells, for only the named directions of the field. The normal one is from the slope of the whole cell's dipole, so it includes the slab's screening, and is that for a field in the vacuum. That slope is found from the forces in fields of ±0.1 V/Å. The in-plane one sums both directions, from PBEsol's Born charges by perturbation theory, with no dipole correction. These are rough on so few k-points, and what their sum misses zero by is taken off the slab's own heavy atoms. ", "anharmonicity": "“With anharmonicity” is an estimate for stretches of H, which takes each bond as a Morse oscillator whose exponent is from DFT's forces at ±0.06 Å, with one exponent for all of a carbon's H. It's rough for hydrogen-bonded groups."}, "known_errors": ["Against 31 measured bands of groups on semiconductors, r²SCAN+rVV10's wavenumbers (with anharmonicity for stretches of H, and otherwise harmonic) are a median 0.6% off, or 12 cm⁻¹, with 12 too high. 30 are within 6%, and the worst is 7% off. Of 23 differences of 20 cm⁻¹ or more between like bands, 23 have the right sign, and their median error is 30%. That passed our marks, which were a median of 2.5%, nine in ten within 6%, four signs in five, and differences to 50%.", "Intensities weren't checked on surfaces. In 21 measured bands of 8 small gases, r²SCAN+rVV10's are a median 18% off, and lie between 0.7 and 1.6 times the measured ones, which are themselves unsure by 10 to 20%.", "On 10 structures, letting one more shell of atoms move moved the bands above 1200 cm⁻¹ by a median of under 0.1% (at most 0.9%), and moved or split the lower ones by a median 0.7% (at most 7.4%). The former's intensities of over 10 km/mol changed by a median of under 1% (at most 87%).", "On 10 structures, a cutoff of 800 eV with finer grids (or on a metal a finer k-mesh and semicore shells) moved the bands above 1200 cm⁻¹ by a median 0.4% (at most 0.9%), and moved or split the lower ones by a median 0.2% (at most 2.1%). The former's intensities of over 10 km/mol changed by a median 3% (at most 25%).", "Wavenumbers are unscaled, and are for this one structure at rest, with its periodic images moving in phase. Overtones, Fermi resonances, line widths, temperature, other conformers and sites, and coupling to groups that are held are all left out."], "after_the_step": {"moving_atoms": "Ge₃SiH₆", "modes_given": "17 of 30", "bands": [{"assignment": "antisymmetric Ge–H stretch of GeH₃ on Ge", "at": "Ge159", "mixed_with": "antisymmetric Ge–H stretch of GeH₃ on Si (20%)", "modes": 2, "harmonic_per_cm": {"r²SCAN+rVV10": 2144, "rev-vdW-DF2": 2068, "PBEsol": 2087}, "range_per_cm": [2141, 2145], "with_anharmonicity_per_cm": 2066, "harmonic_with_D_per_cm": 1529, "normal_intensity_km_per_mol": {"r²SCAN+rVV10": 19, "rev-vdW-DF2": 14, "PBEsol": 15}, "in_plane_intensity_km_per_mol": {"PBEsol": 250}, "bond_Å": {"r²SCAN+rVV10": 1.529, "rev-vdW-DF2": 1.541, "PBEsol": 1.536}, "force_constant_eV_per_Å2": 15.7}, {"assignment": "antisymmetric Ge–H stretch of GeH₃ on Si", "at": "Ge160", "mixed_with": "antisymmetric Ge–H stretch of GeH₃ on Ge (20%)", "modes": 2, "harmonic_per_cm": {"r²SCAN+rVV10": 2134, "rev-vdW-DF2": 2060, "PBEsol": 2078}, "range_per_cm": [2133, 2137], "with_anharmonicity_per_cm": 2056, "harmonic_with_D_per_cm": 1521, "normal_intensity_km_per_mol": {"r²SCAN+rVV10": 1.5, "rev-vdW-DF2": 0.8, "PBEsol": 3.0}, "in_plane_intensity_km_per_mol": {"PBEsol": 290}, "bond_Å": {"r²SCAN+rVV10": 1.53, "rev-vdW-DF2": 1.542, "PBEsol": 1.537}, "force_constant_eV_per_Å2": 15.6}, {"assignment": "symmetric Ge–H stretch of GeH₃ on Ge", "at": "Ge159", "modes": 1, "harmonic_per_cm": {"r²SCAN+rVV10": 2120, "rev-vdW-DF2": 2040, "PBEsol": 2059}, "with_anharmonicity_per_cm": 2042, "harmonic_with_D_per_cm": 1503, "normal_intensity_km_per_mol": {"r²SCAN+rVV10": 41, "rev-vdW-DF2": 52, "PBEsol": 29}, "in_plane_intensity_km_per_mol": {"PBEsol": 34}, "bond_Å": {"r²SCAN+rVV10": 1.53, "rev-vdW-DF2": 1.542, "PBEsol": 1.537}, "force_constant_eV_per_Å2": 15.7}, {"assignment": "symmetric Ge–H stretch of GeH₃ on Si", "at": "Ge160", "modes": 1, "harmonic_per_cm": {"r²SCAN+rVV10": 2117, "rev-vdW-DF2": 2037, "PBEsol": 2056}, "with_anharmonicity_per_cm": 2039, "harmonic_with_D_per_cm": 1500, "normal_intensity_km_per_mol": {"r²SCAN+rVV10": 17, "rev-vdW-DF2": 6.8, "PBEsol": 18}, "in_plane_intensity_km_per_mol": {"PBEsol": 62}, "bond_Å": {"r²SCAN+rVV10": 1.531, "rev-vdW-DF2": 1.543, "PBEsol": 1.538}, "force_constant_eV_per_Å2": 15.6}, {"assignment": "antisymmetric deformation of GeH₃ on Si", "at": "Ge160", "share_percent": 56, "mixed_with": "antisymmetric deformation of GeH₃ on Ge (43%)", "modes": 2, "harmonic_per_cm": {"r²SCAN+rVV10": 879, "rev-vdW-DF2": 848, "PBEsol": 843}, "harmonic_with_D_per_cm": 625, "normal_intensity_km_per_mol": {"r²SCAN+rVV10": 2.0, "rev-vdW-DF2": 1.3, "PBEsol": 2.0}, "in_plane_intensity_km_per_mol": {"PBEsol": 49}}, {"assignment": "antisymmetric deformation of GeH₃ on Ge", "at": "Ge159", "share_percent": 56, "mixed_with": "antisymmetric deformation of GeH₃ on Si (42%)", "modes": 2, "harmonic_per_cm": {"r²SCAN+rVV10": 877, "rev-vdW-DF2": 846, "PBEsol": 841}, "harmonic_with_D_per_cm": 623, "normal_intensity_km_per_mol": {"r²SCAN+rVV10": 1.6, "rev-vdW-DF2": 2.0, "PBEsol": 0.4}, "in_plane_intensity_km_per_mol": {"PBEsol": 180}}, {"assignment": "umbrella of GeH₃ on Si", "at": "Ge160", "share_percent": 66, "mixed_with": "umbrella of GeH₃ on Ge (34%)", "modes": 1, "harmonic_per_cm": {"r²SCAN+rVV10": 781, "rev-vdW-DF2": 753, "PBEsol": 741}, "harmonic_with_D_per_cm": 560, "normal_intensity_km_per_mol": {"r²SCAN+rVV10": 160, "rev-vdW-DF2": 150, "PBEsol": 140}, "in_plane_intensity_km_per_mol": {"PBEsol": 7.2}}, {"assignment": "umbrella of GeH₃ on Ge", "at": "Ge159", "share_percent": 66, "mixed_with": "umbrella of GeH₃ on Si (34%)", "modes": 1, "harmonic_per_cm": {"r²SCAN+rVV10": 763, "rev-vdW-DF2": 735, "PBEsol": 724}, "harmonic_with_D_per_cm": 548, "normal_intensity_km_per_mol": {"r²SCAN+rVV10": 7.2, "rev-vdW-DF2": 11, "PBEsol": 7.5}, "in_plane_intensity_km_per_mol": {"PBEsol": 260}}, {"assignment": "rock of GeH₃ on Si", "at": "Ge160", "share_percent": 62, "mixed_with": "rock of GeH₃ on Ge (19%); motion of the slab's own bonds (18%)", "modes": 2, "harmonic_per_cm": {"r²SCAN+rVV10": 473, "rev-vdW-DF2": 455, "PBEsol": 451}, "range_per_cm": [470, 474], "normal_intensity_km_per_mol": {"r²SCAN+rVV10": 1.0, "rev-vdW-DF2": 0.8, "PBEsol": 0.6}, "in_plane_intensity_km_per_mol": {"PBEsol": 15}}, {"assignment": "rock of GeH₃ on Ge", "at": "Ge159", "share_percent": 69, "mixed_with": "rock of GeH₃ on Si (19%)", "modes": 2, "harmonic_per_cm": {"r²SCAN+rVV10": 456, "rev-vdW-DF2": 438, "PBEsol": 436}, "harmonic_with_D_per_cm": 334, "normal_intensity_km_per_mol": {"r²SCAN+rVV10": 0.0, "rev-vdW-DF2": 0.2, "PBEsol": 0.1}, "in_plane_intensity_km_per_mol": {"PBEsol": 11}}, {"assignment": "Si–Ge stretch of GeH₃ on Si", "at": "Ge160", "share_percent": 63, "mixed_with": "motion of the slab's own bonds (36%)", "coupling_percent": 6, "modes": 1, "harmonic_per_cm": {"r²SCAN+rVV10": 416, "rev-vdW-DF2": 400, "PBEsol": 403}, "harmonic_with_D_per_cm": 419, "normal_intensity_km_per_mol": {"r²SCAN+rVV10": 0.0, "rev-vdW-DF2": 0.0, "PBEsol": 0.0}, "in_plane_intensity_km_per_mol": {"PBEsol": 2.2}, "bond_Å": {"r²SCAN+rVV10": 2.371, "rev-vdW-DF2": 2.389, "PBEsol": 2.375}, "force_constant_eV_per_Å2": 8.7}], "agreement": "rev-vdW-DF2's wavenumbers lie a mean 3.7% below r²SCAN+rVV10's, and it agrees on the order of 8 of 8 pairs of bands 20 to 200 cm⁻¹ apart. PBEsol's wavenumbers lie a mean 3.8% below r²SCAN+rVV10's, and it agrees on the order of 8 of 8 pairs of bands 20 to 200 cm⁻¹ apart.", "positions_Å": "Si11 8.38 7.69 13.73; Ge12 10.83 7.68 13.76; Ge159 11.70 7.60 16.01; Ge160 7.53 7.77 15.94; H161 6.05 8.19 15.93; H162 7.64 6.41 16.63; H163 8.31 8.79 16.77; H164 13.14 7.08 15.98; H165 11.68 8.98 16.66; H166 10.86 6.65 16.86"}, "difference_spectrum": {"about": "r²SCAN+rVV10's harmonic spectrum of the moving groups alone, after the step less before, for a field along the normal, with Gaussian lines 20 cm⁻¹ wide at half height. These are its largest peaks above 950 cm⁻¹ that come from the bands given, each as the km/mol of one line of the same height. A band that only shifts makes a loss beside a gain, though one of the two can be too low or too weak to be listed. Gases aren't included. Nor are any groups that were held, whose intensities can change by as much or more, as an adsorbate screens or turns them.", "peaks": [{"per_cm": 2119, "gain": 58, "mostly": "symmetric Ge–H stretch of GeH₃ on Ge"}]}, "notes": ["No bands were calculated before the step, where the reacting site has only bare atoms."], "run_times": ["r²SCAN+rVV10 relaxation in VASP, after a rough warm-up in PBEsol (166 atoms): 3,457 s on 32 vCPUs (AMD EPYC).", "r²SCAN+rVV10 force constants and dipole derivatives by finite differences in VASP, after a rough warm-up in PBEsol, 3 runs (166 atoms): 9,815 to 20,461 s each on 32 vCPUs (AMD EPYC).", "r²SCAN+rVV10 forces in two fields along the normal in VASP, after a rough warm-up in PBEsol (166 atoms): 1,344 s on 32 vCPUs (AMD EPYC).", "rev-vdW-DF2 relaxation in VASP, after a rough warm-up in PBEsol (166 atoms): 1,770 s on 16 vCPUs (AMD EPYC).", "rev-vdW-DF2 force constants and dipole derivatives by finite differences in VASP, after a rough warm-up in PBEsol, 2 runs (166 atoms): 12,280 to 16,974 s each on 16 vCPUs (AMD EPYC, Intel Xeon).", "rev-vdW-DF2 forces in two fields along the normal in VASP, after a rough warm-up in PBEsol (166 atoms): 1,577 s on 16 vCPUs (AMD EPYC).", "PBEsol relaxation in VASP, after a rough warm-up in PBEsol (166 atoms): 1,024 s on 16 vCPUs (Intel Xeon).", "PBEsol force constants and dipole derivatives by finite differences in VASP, after a rough warm-up in PBEsol, 2 runs (166 atoms): 5,951 to 6,702 s each on 16 vCPUs (AMD EPYC).", "PBEsol Born charges by perturbation theory in VASP, after a rough warm-up in PBEsol (166 atoms): 4,920 s on 16 vCPUs (AMD EPYC).", "PBEsol forces in two fields along the normal in VASP, after a rough warm-up in PBEsol (166 atoms): 872 s on 16 vCPUs (AMD EPYC)."]}